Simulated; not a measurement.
{"step": "Ta((CH3)3CNH2)(NH2)* → Ta(NH2)* + (CH3)3CNH2*", "face": "ε-TaN(10-11)", "about": "Part of a network of reactions for the thermal atomic layer deposition of TaN on itself. The slab was cut from the crystal at rev-vdW-DF2's lattice (a = 5.210, c = 2.913 Å), and is 9.2 Å thick, with its lowest 58% of atoms held and N outermost. In rev-vdW-DF2 it had the lowest surface energy of 12 endings with the film's own formula, of 4 low-index faces that aren't polar, each in its smallest cell. In rev-vdW-DF2's tests of this slab with Cl, CO and an adatom, a finer k-mesh than the energies' moved an energy of adsorption by up to 0.02 eV (0.7%), a wider cell (where the site was the same) by 0.006 eV (0.3%), and more held layers by 0.03 eV (1.1%), where the percentages are of those energies' mean size. Vibrations are taken on a rigid slab, so by the reduced mass the stretch of a bond to one of its N, other than H's, can be a quarter or more too low. The film is taken to be this form of the crystal, though it may grow in another, or be amorphous.", "method": "Plane-wave PAW DFT in our DFT code. rev-vdW-DF2 made the structures and vibrations, from starts that learned potentials proposed, and r²SCAN+rVV10, optB88-vdW and RPBE are single points on those structures. optB88-vdW is close kin to rev-vdW-DF2, so their agreement shows little, and RPBE has no dispersion, so it binds large fragments too weakly. A star marks what is adsorbed. Each fragment is alone in its cell on a clean face, where a film that grows is crowded and rough. Energies are electronic, with no zero-point energy unless they say so. The slab is Ta48N48, with its lowest 56 atoms held, in a cell of 1.12 nm² by 27.5 Å, with a dipole correction. Its k-mesh is 2×2 shifted for structures and 3×3 shifted for energies, which are extrapolated from a Gaussian smearing of 0.2 eV. Each energy had a search for lower electronic states. rev-vdW-DF2's also tested for a magnet, and the other methods have spin only where it found one. Wavenumbers are with the slab held still, so by the reduced mass the stretch of a bond to one of its atoms is too low, by up to about half where that atom is much the lighter. Reactants and products are each at their lowest found, and apart, from runs that aren't among those timed here. Atoms count as bonded within 1.22 times the sum of their covalent radii plus 0.1 Å, and hollows of different stacking aren't told apart.", "search": "The learned potential PET-MAD began 18 scans and 40 guesses with the bonds half made, and refined the lowest, which it also tried at 24 other places. Another learned potential climbed from 32 copies of the lowest tops. DFT tried 2 of the lowest paths, and a lower one may exist. Moves between sites and conformers are taken to be faster than the step. One calculator jumped between all these structures, which is the likely cause of any warning on its trajectory's energy.", "known_errors": ["Against 15 barriers of small molecules on Ru, Rh, Ir and NiAl, derived from measurements (three are those of functionals that match molecular beams, one of them RPBE), the mean absolute error was 0.41 eV (46% of the mean size) in rev-vdW-DF2, 0.50 (55%) in r²SCAN+rVV10, 0.35 (39%) in optB88-vdW and 0.16 (18%) in RPBE. On average rev-vdW-DF2 put the 7 from the gas 0.56 eV (77%) too low, the 5 splittings on the surface 0.29 eV (31%) too low and the 3 recombinations 0.28 eV (22%) too high. In rev-vdW-DF2, 29 differences between them of over 0.2 eV (0.87 on average) were 58% off, and 86% had the right sign. So rev-vdW-DF2 missed our pass mark (0.2 eV and 25%, with differences under 50% off and 85% right in sign). RPBE met it. Trends between faces are barely tested. No measured case had a halogen, a precursor or a large ligand, or was on Mo or a silicide.", "In all 26 whole reactions that were checked against tabulated enthalpies (of metal halides, carbonyls and RuO₄), all four methods put the way from the gaseous precursor to the film too far uphill, by a mean 1.6 to 1.9 eV a molecule (47% to 57% of the mean size). Their spread doesn't show this error, and how it's shared among the steps is unknown.", "A random 162 steps were searched again on PET-MAD alone, about three times as hard and from another seed. In rev-vdW-DF2 its top was over 0.1 eV lower (about 14% of a typical barrier) in 24, and that much higher in 11. Only 10 of the lower ones were converged saddles that lead to the products, and those were at most 0.5 eV lower.", "As a test of the program alone, VASP made r²SCAN+rVV10 single points on the same structures for 1099 steps of smaller fragments without spin. Its barriers differed from our DFT code's by a mean 0.004 eV (0.6% of their mean size), and by at most 0.03."], "outcome": "The top is a saddle that was converged on DFT's forces, with a negative curvature along its mode. DFT relaxations from its two sides gave the structures before and after it. Those could stop at 0.05 eV/Å, so either may be a shelf and no true minimum.", "top_above_the_reactants_eV": {"rev-vdW-DF2": 1.17, "r²SCAN+rVV10": 1.23, "optB88-vdW": 1.17, "RPBE": 1.18, "range": "0.06 eV, 5% of their mean size (0.06 eV without RPBE)"}, "reaction_energy_eV": {"rev-vdW-DF2": -0.25, "r²SCAN+rVV10": -0.25, "optB88-vdW": -0.27, "RPBE": -0.03, "range": "0.24 eV, 120% of their mean size (0.02 eV without RPBE)", "signs": "too near zero to tell"}, "rates": {"about": "By transition-state theory, at kT/h over the highest in free energy of the top and the two sides, with no tunnelling, diffusion or count of equivalent paths. Where two fragments meet, a constant is per site, and is to be multiplied by both coverages. The adsorbate's atoms vibrate harmonically on a rigid slab, with imaginary modes and those under 50 cm⁻¹ raised to that, which understates the entropy of what is loosely bound.", "°C": [200, 300, 400], "forward": {"rev-vdW-DF2_zero_point_change_to_the_top_eV": -0.07, "rev-vdW-DF2_prefactor_over_the_top_at_300_°C_per_s": "9.8e+12", "log10_rate_constant_per_s": {"rev-vdW-DF2": [1.2, 3.3, 4.8], "r²SCAN+rVV10": [0.5, 2.8, 4.3], "optB88-vdW": [1.2, 3.3, 4.8], "RPBE": [1.1, 3.2, 4.7], "range": [0.7, 0.5, 0.5], "range_without_RPBE": [0.7, 0.5, 0.5]}}, "backward": {"rev-vdW-DF2_zero_point_change_to_the_top_eV": -0.08, "rev-vdW-DF2_prefactor_over_the_top_at_300_°C_per_s": "1.5e+13", "log10_rate_constant_per_s": {"rev-vdW-DF2": [-1.2, 1.4, 3.2], "r²SCAN+rVV10": [-1.9, 0.8, 2.7], "optB88-vdW": [-1.4, 1.2, 3.0], "RPBE": [1.0, 3.2, 4.7], "range": [2.9, 2.4, 2.0], "range_without_RPBE": [0.7, 0.6, 0.5]}}}, "in_rev-vdW-DF2": {"apart": {"Ta((CH3)3CNH2)(NH2)*": "Ta to 2 N and 4 Ta; N to 1 Ta", "Ta(NH2)*": "Ta to 2 N and 4 Ta; N to 1 Ta", "(CH3)3CNH2*": "N to 1 Ta"}, "along_the_path": {"before": {"eV_against_the_top_on_the_structures_mesh": -1.04, "parting_Ta1–N15_Å": 2.31, "bonded": "Ta to 2 N and 4 Ta; N to 1 Ta"}, "top": {"eV_against_the_top_on_the_structures_mesh": 0.0, "parting_Ta1–N15_Å": 3.3, "bonded": "Ta to 2 N and 4 Ta; N to 1 Ta"}, "after": {"eV_against_the_top_on_the_structures_mesh": -1.25, "parting_Ta1–N15_Å": 4.53, "bonded": "Ta to 2 N and 4 Ta; N to 1 Ta (×2)"}}, "at_the_top": {"bonds_to_the_slab_Å": {"Ta1–N(s)": [1.97, 2.05], "Ta1–Ta(s)": [2.8, 2.95, 3.04, 3.43], "N18–Ta(s)": [2.26]}, "own_bonds_Å": {"C2–C6": 1.53, "C6–C7": 1.54, "C6–C11": 1.53, "C6–N15": 1.47, "Ta1–N18": 2.13}, "bader_charge_e": 0.74, "bader_charges_e": {"Ta1": 1.37, "C2": -0.03, "C6": 0.37, "C7": 0.02, "C11": 0.01, "N15": -1.0, "N18": -1.32}, "work_function_eV": {"clean": 4.28, "with_it": 2.76}, "d_band_centre_of_the_bonded_atoms_when_clean_eV": 0.95, "largest_move_of_a_slab_atom_Å": 0.13, "wavenumbers_cm-1": "144i 27 44 67 79 82 100 118 151 179 242 263 301 318 323 340 381 429 448 450 484 546 649 661 736 805 882 909 926 933 964 1020 1077 1186 1221 1289 1313 1351 1374 1417 1431 1437 1448 1456 1468 1487 1593 2738 2887 2918 2929 2985 2994 3001 3007 3012 3318 3348 3424 3425", "structure_Å": "Ta1 0.00 0.00 0.98; C2 -0.48 -1.15 3.58; H3 0.16 -1.55 4.38; H4 -0.10 -1.62 2.64; H5 -0.33 -0.05 3.58; C6 -1.96 -1.49 3.77; C7 -2.41 -1.13 5.19; H8 -2.24 -0.06 5.39; H9 -1.86 -1.71 5.95; H10 -3.48 -1.34 5.32; C11 -2.19 -2.98 3.50; H12 -1.61 -3.60 4.20; H13 -3.25 -3.24 3.61; H14 -1.88 -3.25 2.47; N15 -2.69 -0.73 2.73; H16 -3.66 -1.07 2.63; H17 -2.75 0.26 2.96; N18 1.95 0.50 1.69; H19 2.25 1.46 1.87; H20 2.50 -0.13 2.28; Ta(s) -1.62 0.27 -1.29; Ta(s) 0.40 -2.38 -0.86; Ta(s) 0.34 2.88 -0.86; N(s) 0.46 0.83 -0.84; Ta(s) 2.56 0.19 -0.47; N(s) -1.15 -1.33 0.10"}}, "run_times": ["a search for a fragment's poses with the learned potential PET-MAD (116 atoms): 1,222 s on 16 vCPUs (AMD EPYC).", "a search for a step's saddles with the learned potential PET-MAD (116 atoms): 2,211 s on 16 vCPUs (AMD EPYC).", "rev-vdW-DF2 search for a saddle and its ends in our DFT code, with the learned potential PET-MAD choosing the steps, 2 runs (116 atoms): 431 to 1,758 s each on 16 vCPUs (AMD EPYC).", "rev-vdW-DF2 relaxation of a slab in our DFT code (96 atoms): 72 s on 16 vCPUs (AMD EPYC).", "rev-vdW-DF2 single point on a slab in our DFT code, with a search for lower electronic states, 3 runs (96 to 116 atoms): 88 to 1,036 s each on 16 vCPUs (AMD EPYC, Intel Xeon).", "r²SCAN+rVV10 single point on a slab in our DFT code, with a search for lower electronic states, 2 runs (96 to 116 atoms): 280 to 574 s each on 16 vCPUs (AMD EPYC, Intel Xeon).", "optB88-vdW single point on a slab in our DFT code, with a search for lower electronic states, 2 runs (96 to 116 atoms): 127 to 171 s each on 16 vCPUs (Intel Xeon).", "RPBE single point on a slab in our DFT code, with a search for lower electronic states, 2 runs (96 to 116 atoms): 95 to 103 s each on 16 vCPUs (AMD EPYC, Intel Xeon).", "searches for saddles and their ends with a learned potential, and not DFT (116 atoms): 55 s on one shared H100.", "rev-vdW-DF2 force constants of an adsorbate by finite differences in our DFT code, 4 runs (116 atoms): 919 to 2,570 s each on 16 vCPUs (AMD EPYC, Intel Xeon)."]}